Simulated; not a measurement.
{"formula": "C22H24N2O6S", "space_group": "P1", "property": "spin–orbit splittings at the band edges", "method": {"name": "r²SCAN with spin–orbit coupling", "program": "dft", "known_error": "In our tests on 11 semiconductors with no atom heavier than tellurium, r²SCAN's split-off energies were typically 5% under the measured ones (in Carrier and Wei, arXiv:cond-mat/0403409), while its gaps are usually too narrow, and its spin splittings have had only one test against measurement (Sakano et al., arXiv:1205.3005)."}, "notes": ["The bands, and so the gap, were made self-consistent with spin–orbit coupling, with no atom moved.", "Coordinates of k are in the reciprocal axes of the conventional cell.", "The remaining notes are on the crystal's structure and ground state.", "In a crystal of molecules, the gap in r²SCAN+rVV10 was typically 35 to 45% narrower than by G₀W₀ in our tests."], "structure": {"cell": {"a": 7.707, "b": 7.958, "c": 8.722, "alpha": 103.64, "beta": 93.78, "gamma": 91.35}, "sites": [["C", "1a", 0, 0, 0], ["C", "1a", 0.0033, 0.1951, 0.0122], ["C", "1a", 0.0655, 0.8718, 0.2116], ["C", "1a", 0.1354, 0.9489, 0.1089], ["C", "1a", 0.1529, 0.8125, 0.3419], ["C", "1a", 0.157, 0.4648, 0.9892], ["C", "1a", 0.1725, 0.27, 0.9679], ["C", "1a", 0.2188, 0.1838, 0.8008], ["C", "1a", 0.3625, 0.4599, 0.4799], ["C", "1a", 0.3906, 0.2846, 0.4241], ["C", "1a", 0.4191, 0.7723, 0.4758], ["C", "1a", 0.4424, 0.5822, 0.414], ["C", "1a", 0.4991, 0.2305, 0.3022], ["C", "1a", 0.548, 0.5265, 0.2891], ["C", "1a", 0.5769, 0.3519, 0.2336], ["C", "1a", 0.6563, 0.5261, 0.8439], ["C", "1a", 0.697, 0.3696, 0.7474], ["C", "1a", 0.7115, 0.6802, 0.8089], ["C", "1a", 0.7959, 0.3728, 0.6207], ["C", "1a", 0.8081, 0.6809, 0.6792], ["C", "1a", 0.8524, 0.5246, 0.5843], ["C", "1a", 0.8728, 0.8453, 0.1816], ["H", "1a", 0.0142, 0.9309, 0.8769], ["H", "1a", 0.0546, 0.4934, 0.9069], ["H", "1a", 0.1117, 0.1894, 0.7135], ["H", "1a", 0.1243, 0.5243, 0.1094], ["H", "1a", 0.2498, 0.0482, 0.7882], ["H", "1a", 0.2727, 0.9754, 0.1039], ["H", "1a", 0.2785, 0.2503, 0.0511], ["H", "1a", 0.2783, 0.5275, 0.9693], ["H", "1a", 0.2779, 0.5023, 0.5752], ["H", "1a", 0.333, 0.2494, 0.7701], ["H", "1a", 0.3279, 0.1897, 0.4754], ["H", "1a", 0.3495, 0.7977, 0.5832], ["H", "1a", 0.5431, 0.8457, 0.4985], ["H", "1a", 0.5219, 0.0939, 0.26], ["H", "1a", 0.5789, 0.5297, 0.9437], ["H", "1a", 0.6075, 0.6225, 0.2369], ["H", "1a", 0.6605, 0.3091, 0.1377], ["H", "1a", 0.6544, 0.2472, 0.7687], ["H", "1a", 0.8029, 0.8979, 0.286], ["H", "1a", 0.8372, 0.7066, 0.14], ["H", "1a", 0.8451, 0.8008, 0.6492], ["H", "1a", 0.8945, 0.2215, 0.9354], ["H", "1a", 0.9274, 0.5215, 0.4835], ["H", "1a", 0.9798, 0.2593, 0.1342], ["O", "1a", 0.0748, 0.7413, 0.4273], ["O", "1a", 0.3254, 0.8448, 0.3576], ["O", "1a", 0.5287, 0.8414, 0.0317], ["O", "1a", 0.6408, 0.0034, 0.843], ["O", "1a", 0.7813, 0.0747, 0.5463], ["O", "1a", 0.9428, 0.2117, 0.4176], ["N", "1a", 0.8361, 0.9396, 0.0568], ["N", "1a", 0.8429, 0.2081, 0.5204], ["S", "1a", 0.6639, 0.8786, 0.937]], "relaxed_in": "r²SCAN+rVV10", "starting_structure": "a measured one from the Crystallography Open Database"}, "values": {"r²SCAN_gap_without_the_coupling_eV": 2.44, "r²SCAN_gap_with_the_coupling_eV": 2.44, "valence_top_at": "near k = (0.27, −0.23, 0.48)", "conduction_bottom_at": "Γ", "valence_spin_splitting_meV": 1, "conduction_spin_splitting_meV": 0, "conduction_spin_splitting_coefficient_α_eV_Å": "under 0.05"}, "ground_state": {"method": "r²SCAN+rVV10", "program": "dft", "energy_above_hull_meV_per_atom": 270, "magnetic_order": "none"}, "notes_on_the_results": {"notes": ["Without the coupling, neither edge is a threefold level that lies clear of the other bands, so no split-off energy is given.", "Spins at the valence edge: the band's two branches lie within 1 meV of each other. The edge is a valley away from the k-points at which time reversal makes them meet, so it has no linear coefficient.", "Spins at the conduction edge: the band's two branches lie within 1 meV of each other. Near Γ they have no splitting that is linear in k, or one with a coefficient under 0.05 eV Å."]}, "run_times": {"this_property": ["r²SCAN single point, 2 runs (55 atoms): 13 s (3×3×3 k-mesh) and 23 s (90 k-points) on 16 vCPUs (AMD EPYC).", "r²SCAN single point with band energies, 3 runs (55 atoms, 3×3×3 k-mesh): from 14 s (bands at 15 k-points) to 46 s (bands at 107 k-points) on 16 vCPUs (AMD EPYC), summing to 81 s.", "r²SCAN+SOC single point with band energies (55 atoms, 3×3×3 k-mesh, with a search for the band edges over many further k-points): 2.1 min on 16 vCPUs (AMD EPYC).", "Together these used 66 vCPU-minutes."]}}